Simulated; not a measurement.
{"material": "amorphous Hf₇₆Ti₁₃La₁₁ oxide", "family": "amorphous high-κ oxides", "design": {"base": "Hf", "second": "Ti", "second_percent": 13, "third": "La", "third_percent": 11, "fourth": null, "fourth_percent": 0, "nitrogen": 0}, "nominal_atomic_percent": {"Hf": 25.81, "La": 3.74, "O": 66.04, "Ti": 4.41}, "method": "One cell of this glass, which learned potentials quenched from the melt and DFT then relaxed. One cell's values scatter about the glass's. Springs kept the hot anions from pairing. So fast a quench leaves more disorder than a real glass has, and the composition may really crystallise or unmix. VASP then calculated the cells in r²SCAN+rVV10 at one k-point, without spin. A learned potential proposes how the ions follow a strain or a field, and directions in which it slides are pinned. That can leave one cell's modulus a fifth too high. The moduli are Voigt's averages, an upper bound. Neighbours are counted within 1.32 times the cation's usual distance to its three nearest anions, and their means are over the cations. The mean bond length averages each kind of bond's median. The formation energy is from the elements' crystals and molecules, with no correction. The electrons' responses are plain r²SCAN's. The spectrum is of independent electrons on a finer mesh, with the empty bands raised by HSE06's shift. Tauc's line is fitted where α is 30,000 to 200,000 per cm, and no gap is given where it ends well below the cells' lowest transitions. The index is at 633 nm, from ε∞ in a finite field, with that spectrum's dispersion.", "check_against_measurements": {"summary": "Against measurements on dense films and bulk glasses of oxides and oxynitrides, this method's mean error, and its root-mean-square error in a change, were: density 1% low and 5% (45 cases); Young's modulus 18% low and 21% (29 cases); index 1% high and 3% (34 cases); dielectric constant κ 3% low and 37% (76 cases); Tauc gap 13% low and 23% (31 cases, and 1 with no value). Over amorphous materials of all sorts, they were 1% high and 2% for 50 bond lengths, and 1% high and 13% for 53 coordination numbers. No formation energy or thermal conductivity was compared.", "properties": {"density": {"bar": "met", "least_change_taken_as_resolved": "12%"}, "Young's modulus": {"bar": "missed, with an error in a change of 21% (23% among films), against a bar of 11% and 64% for predicting no change", "least_change_taken_as_resolved": "26%"}, "refractive index": {"bar": "missed, with an error in a change of 4.1% among films, against a bar of 3.5% and 19% for predicting no change", "least_change_taken_as_resolved": "7%"}, "dielectric constant κ": {"bar": "missed, with an error in a change of 37% (45% among films), against a bar of 15% and 90% for predicting no change", "least_change_taken_as_resolved": "57%"}, "Tauc gap": {"bar": "missed, with an error in a change of 23%, against a bar of 9% and 39% for predicting no change", "least_change_taken_as_resolved": "26%"}, "mean bond length": {"bar": "missed, with an error in a change of 2.7% among films, against a bar of 2% and 22% for predicting no change", "least_change_taken_as_resolved": "4%"}, "mean coordination number": {"bar": "missed, with an error in a change of 13% (15% among films), against a bar of 10% and 69% for predicting no change", "least_change_taken_as_resolved": "17%"}}}, "atoms_in_the_cell": {"Hf": 26, "La": 2, "O": 65, "Ti": 5}, "density_g_per_cm3": 8.257, "youngs_modulus_gpa": 121.159, "mean_coordination": 6.182, "mean_bond_length_angstrom": 2.104, "formation_energy_ev_per_atom": -3.662, "bulk_modulus_gpa": 118.444, "shear_modulus_gpa": 45.565, "failures": [], "structure_from_the_learned_potential": {"cubic_cell_side_angstrom": 10.807, "positions_angstrom": {"Hf": [[8.73, 6.665, 0.3], [8.655, 1.725, 3.403], [5.68, 7.23, 2.946], [2.013, 9.564, 7.106], [6.709, 0.515, 5.897], [10.001, 4.91, 8.826], [1.333, 2.263, 4.688], [8.051, 1.54, 8.881], [8.099, 3.903, 6.338], [10.088, 10.632, 6.041], [8.507, 7.121, 5.719], [8.273, 9.211, 2.879], [0.227, 4.814, 2.2], [5.068, 4.117, 8.682], [10.041, 8.717, 8.745], [2.015, 2.096, 7.945], [4.837, 0.39, 8.81], [2.734, 1.337, 1.18], [3.604, 10.199, 3.694], [4.927, 8.282, 6.08], [6.908, 9.409, 10.626], [5.332, 2.815, 3.723], [7.744, 4.822, 2.786], [0.368, 2.677, 10.719], [5.845, 2.341, 0.476], [9.928, 10.632, 0.435]], "La": [[3.541, 5.01, 1.44], [2.231, 8.295, 0.832]], "O": [[7.299, 2.509, 4.911], [1.294, 0.956, 6.294], [3.922, 2.54, 8.122], [4.167, 7.18, 1.745], [0.627, 0.934, 1.225], [8.656, 0.296, 2.029], [5.676, 4.875, 3.014], [8.099, 5.335, 9.744], [9.214, 8.749, 6.747], [10.196, 8.69, 3.276], [9.387, 3.438, 2.714], [6.286, 1.407, 7.692], [5.76, 9.93, 6.876], [7.672, 7.825, 9.556], [5.483, 6.08, 9.198], [10.183, 6.881, 9.663], [0.543, 3.282, 8.789], [10.339, 1.278, 4.43], [3.346, 10.315, 1.622], [0.768, 5.586, 7.598], [4.351, 1.172, 10.622], [2.565, 6.398, 10.01], [10.379, 4.561, 0.12], [2.224, 8.711, 3.312], [0.127, 10.366, 7.855], [6.673, 3.002, 9.609], [1.993, 1.731, 10.05], [7.041, 6.345, 1.545], [0.976, 4.126, 3.946], [6.494, 8.991, 1.786], [3.914, 3.706, 4.715], [8.582, 0.851, 6.925], [5.147, 8.901, 4.069], [9.47, 1.673, 10.407], [7.912, 5.23, 4.729], [6.448, 4.572, 7.293], [1.136, 8.065, 8.157], [4.782, 6.514, 4.916], [9.367, 5.975, 2.146], [6.813, 0.662, 10.448], [6.979, 2.722, 2.258], [1.858, 3.476, 6.296], [8.728, 10.219, 9.509], [1.641, 3.422, 1.389], [4.319, 2.493, 2.036], [5.217, 9.444, 9.657], [3.361, 9.755, 5.625], [1.377, 6.397, 2.095], [7.544, 7.749, 4.043], [2.507, 1.191, 3.496], [0.725, 9.171, 5.488], [3.612, 5.262, 7.476], [8.825, 3.267, 8.147], [2.973, 0.116, 8.213], [3.453, 7.951, 7.416], [10.41, 6.547, 5.016], [10.051, 3.795, 5.83], [8.787, 5.785, 7.265], [4.646, 3.915, 10.674], [8.872, 8.742, 0.911], [2.109, 6.198, 5.204], [8.155, 10.587, 4.546], [5.261, 0.894, 4.421], [0.388, 9.359, 10.44], [6.691, 7.35, 6.797]], "Ti": [[0.774, 7.925, 4.126], [0.574, 5.015, 5.78], [3.591, 5.278, 5.611], [2.338, 6.574, 8.283], [7.01, 6.355, 8.444]]}}, "structure_relaxed_by_dft": {"cubic_cell_side_angstrom": 10.762, "positions_angstrom": {"Hf": [[8.714, 6.639, 0.321], [8.645, 1.723, 3.417], [5.674, 7.204, 2.952], [2.008, 9.512, 7.068], [6.711, 0.519, 5.891], [9.97, 4.91, 8.804], [1.377, 2.247, 4.693], [8.039, 1.542, 8.849], [8.061, 3.87, 6.337], [10.08, 10.572, 5.989], [8.493, 7.08, 5.692], [8.249, 9.181, 2.868], [0.216, 4.813, 2.24], [5.055, 4.117, 8.661], [9.991, 8.688, 8.715], [2.002, 2.07, 7.939], [4.83, 0.419, 8.74], [2.748, 1.338, 1.189], [3.656, 10.179, 3.687], [4.927, 8.274, 6.079], [6.885, 9.385, 10.579], [5.323, 2.808, 3.732], [7.721, 4.813, 2.788], [0.379, 2.698, 10.701], [5.838, 2.339, 0.486], [9.895, 10.618, 0.447]], "La": [[3.543, 4.987, 1.476], [2.215, 8.283, 0.854]], "O": [[7.273, 2.486, 4.907], [1.318, 0.926, 6.27], [3.914, 2.515, 8.122], [4.126, 7.159, 1.79], [0.631, 0.973, 1.254], [8.616, 0.315, 2.027], [5.658, 4.882, 3.038], [8.064, 5.327, 9.705], [9.191, 8.708, 6.719], [10.184, 8.696, 3.225], [9.372, 3.45, 2.737], [6.286, 1.479, 7.632], [5.716, 9.94, 6.914], [7.691, 7.825, 9.493], [5.467, 6.088, 9.165], [10.162, 6.858, 9.642], [0.565, 3.305, 8.785], [10.336, 1.286, 4.408], [3.356, 10.271, 1.616], [0.77, 5.583, 7.572], [4.347, 1.181, 10.583], [2.546, 6.368, 10.017], [10.321, 4.582, 0.161], [2.254, 8.714, 3.33], [0.137, 10.325, 7.826], [6.652, 3.006, 9.577], [1.983, 1.706, 10.023], [7.0, 6.32, 1.519], [0.993, 4.099, 3.955], [6.467, 8.962, 1.786], [3.873, 3.697, 4.681], [8.572, 0.839, 6.909], [5.207, 8.891, 4.09], [9.447, 1.696, 10.373], [7.885, 5.195, 4.739], [6.412, 4.57, 7.25], [1.143, 8.04, 8.171], [4.792, 6.502, 4.93], [9.321, 5.979, 2.176], [6.804, 0.674, 10.421], [6.967, 2.734, 2.277], [1.862, 3.453, 6.307], [8.701, 10.201, 9.481], [1.646, 3.46, 1.408], [4.322, 2.497, 2.04], [5.201, 9.428, 9.616], [3.376, 9.713, 5.603], [1.3, 6.468, 2.254], [7.555, 7.683, 4.002], [2.547, 1.197, 3.483], [0.735, 9.096, 5.465], [3.591, 5.223, 7.484], [8.808, 3.262, 8.133], [2.962, 0.11, 8.193], [3.445, 7.902, 7.39], [10.381, 6.506, 4.98], [10.015, 3.786, 5.826], [8.75, 5.765, 7.249], [4.633, 3.921, 10.646], [8.838, 8.71, 0.907], [2.132, 6.171, 5.196], [8.157, 10.541, 4.54], [5.251, 0.888, 4.419], [0.392, 9.337, 10.418], [6.691, 7.366, 6.767]], "Ti": [[0.8, 7.864, 4.037], [0.587, 4.992, 5.763], [3.607, 5.265, 5.617], [2.331, 6.555, 8.279], [6.998, 6.361, 8.413]]}}, "run_times": ["melt and quench on the learned potential PET-MAD-S 1.6 (with VASP's single points, to correct its pressure), 6 runs (98 to 103 atoms): 4,919 to 9,970 s each on 4 vCPUs (AMD EPYC, Intel Xeon).", "r²SCAN+rVV10 relaxation in VASP, 6 runs (98 to 103 atoms): 814 to 2,380 s each on 16 vCPUs (AMD EPYC).", "r²SCAN response to a field in VASP, 4 runs (100 to 103 atoms): 2,932 to 3,840 s each on 16 vCPUs (AMD EPYC).", "r²SCAN+rVV10 force constants in VASP, 4 runs (100 to 103 atoms): 713 to 1,452 s each on 16 vCPUs (AMD EPYC, Intel Xeon).", "r²SCAN+rVV10 elastic constants in VASP, 6 runs (98 to 103 atoms): 1,096 to 3,545 s each on 16 vCPUs (AMD EPYC).", "HSE06 levels in VASP, 4 runs (100 to 103 atoms): 343 to 579 s each on 16 vCPUs (AMD EPYC).", "r²SCAN optical spectrum in VASP, 4 runs (100 to 103 atoms): 1,116 to 1,458 s each on 16 vCPUs (AMD EPYC)."]}